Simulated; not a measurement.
{"formula": "Zr2MoNi", "space_group": "P4/mmm", "property": "orbital make-up of the electronic states", "method": {"name": "r²SCAN, with Löwdin's projections of the states", "program": "our DFT code", "known_error": "In our tests on 61 crystals, our DFT code and VASP agreed within 0.05 eV on a centre and 1 point on a share nine times in ten, but another choice of orbitals often changes a share by 10 to 60% of itself, and typically moves a centre by 0.1 eV, or by 0.3 for an early metal's d and 0.7 for a metal's p."}, "notes": ["Our DFT code projects the states on free atoms' orbitals, made orthogonal by Löwdin's method, and our own script averages over energy, so counts and shares are approximate.", "A shell's centre is the mean energy of the middle 80% of its filled states, over all its element's atoms, and its marks are the means around their 10% and 90% points. Its count includes its share of the bonds, so a formally empty shell has one too.", "Energies are from the Fermi level, and states are counted down to −12 eV, or −17 for Zr 4d and Mo 4d. A shell may have gaps between its marks, so its centre is a mean and needn't be a level. Weight in a distant band can pull a mark far out, and the centre too.", "Densities of states are of both spins, and are converged to about 5%, except beside narrow peaks and in dips. Those at the Fermi level are averaged over about 0.1 eV, so beside a steep edge they take in its tail.", "The rest of the states lies in shells that aren't named, such as most elements' outer s, or in no orbital, as between the atoms. Most metals' empty p shells aren't projected on, so their neighbours' counts and shares take in part of that weight."], "structure": {"cell": {"a": 3.304, "c": 6.405}, "sites": [["Zr", "2g", 0, 0, 0.252], ["Mo", "1c", 0.5, 0.5, 0], ["Ni", "1d", 0.5, 0.5, 0.5]], "relaxed_in": "r²SCAN", "starting_structure": "a calculated one from the Alexandria database"}, "values": {"filled_shells": {"Zr 4d": {"electrons_per_atom": 3.1, "centre_eV": -2.04, "lower_mark_eV": -3.7, "upper_mark_eV": -0.5}, "Mo 4d": {"electrons_per_atom": 5.4, "centre_eV": -1.6, "lower_mark_eV": -3.2, "upper_mark_eV": -0.4}, "Ni 3d": {"electrons_per_atom": 8.8, "centre_eV": -2.11, "lower_mark_eV": -3.0, "upper_mark_eV": -1.1}}, "states_at_the_fermi_level_per_eV_per_atom": 0.82, "mean_states_per_eV_per_atom_in_ranges_from_the_fermi_level": {"−1.5 to 0 eV": 1.28, "−0.3 to 0 eV": 0.77, "0 to 0.3 eV": 0.8, "0 to 1.5 eV": 0.72}, "shares_at_the_fermi_level_percent": {"Zr 4d": 39, "Mo 4d": 35, "Ni 3d": 12, "the rest": 14}, "states_at_the_fermi_level_per_eV_per_atom_of_its_element": {"Zr 4d": 0.64, "Mo 4d": 1.13, "Ni 3d": 0.41}}, "ground_state": {"method": "r²SCAN", "program": "our DFT code", "energy_above_hull_meV_per_atom": 94, "magnetic_order": "none"}, "notes_on_the_results": {"notes": ["Within 1.5 eV of the Fermi level the density of states, per eV and atom and averaged over about 0.1 eV, is highest (1.78) at −1.40 eV. Within 1.5 eV of the Fermi level it is lowest (0.36) at +1.35 eV."]}, "run_times": {"this_property": ["Our DFT code, r²SCAN single point with density of states (4 atoms, 726 k-points, 4,000-point k-mesh for the density of states): 28 s on 4 vCPUs (Intel Xeon)."]}}